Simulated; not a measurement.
{"material": "amorphous Ga₂₉S₇₁", "family": "infrared chalcogenide glasses", "design": {"base": "S", "second": "Ga", "second_percent": 29, "third": null, "third_percent": 0, "fourth": null, "fourth_percent": 0}, "nominal_atomic_percent": {"Ga": 29.0, "S": 71.0}, "method": "One cell of this glass. A learned potential (a NEP) made a melt of about 100 atoms at 1400 K. The DFT code then cooled it on r²SCAN+rVV10's own forces, from 1200 to 300 K at 14 K/ps under 0.3 GPa, at Γ, with large-core PAW datasets, a cutoff of 300 eV, a smearing of 0.15 eV, steps of 7 fs and a loose convergence of the electrons. It then relaxed the atoms and the volume at 0 K, with its usual datasets. One cell's values scatter about the glass's. The load was chosen to bring six trial glasses near their measured densities when a learned potential cooled them. So fast a quench leaves more disorder than a real glass has, and the composition may really crystallise or unmix. The DFT code calculated the cells in r²SCAN+rVV10 at Γ, without spin. A cell counts as relaxed if no force is over 0.15 eV/Å. A learned potential proposes how the ions follow a strain or a field, and directions in which it slides are pinned. That can leave one cell's modulus a fifth too high. The moduli are Voigt's averages, an upper bound. Neighbours are counted within 0.4 Å of the sum of their covalent radii but not across four-membered rings, and their means are over the atoms. The mean bond length averages each kind of bond's median. The formation energy is from the elements' crystals, in the same build and at the same cutoff but on their own k-meshes, with no correction. The electrons' responses are plain r²SCAN's. ε∞ and the Born charges are by perturbation theory, on a shifted 2×2×2 mesh. The spectrum is the DFT code's, of independent electrons on a 2×2×2 mesh, with the empty bands raised by HSE06's shift. Tauc's line is fitted where α is 100,000 to 400,000 per cm. The index is at 1550 nm, from that spectrum alone. The index leaves out the defects' absorption, below the Tauc gap or under 0.25 eV in r²SCAN. From that cut up to the foot of the range of Tauc's fit, or to 0.2 eV above the cut if that is higher, ε₂ is capped by a curve of Tauc's form, (1 − cut/E)², which is scaled to meet the spectrum there, so that ε₂ falls to zero with no step. That shape is a choice. The cut, and the share of ε₂ that the cap keeps, are the whole glass's. A nearly gapless cell's index can be a fifth from the others'.", "check_against_measurements": "None of these values has been checked against measurements.", "atoms_in_the_cell": {"Ga": 28, "S": 69}, "density_g_per_cm3": 2.917, "youngs_modulus_gpa": null, "mean_coordination": 2.866, "mean_bond_length_angstrom": 2.26, "formation_energy_ev_per_atom": -0.45, "static_dielectric_constant": 8.782, "refractive_index": 2.19, "tauc_gap_ev": 2.378, "bulk_modulus_gpa": null, "shear_modulus_gpa": null, "electronic_dielectric_constant": 5.235, "hse06_gap_between_levels_at_gamma_ev": 1.643, "failures": [], "structure_relaxed_by_dft": {"cubic_cell_side_angstrom": 13.334, "positions_angstrom": {"Ga": [[10.489, 0.947, 0.37], [0.969, 5.272, 10.251], [9.291, 2.581, 8.055], [13.32, 12.28, 13.128], [1.343, 5.763, 6.762], [5.217, 6.225, 6.303], [10.126, 10.752, 0.825], [3.762, 3.545, 8.106], [9.68, 11.526, 8.667], [0.273, 3.529, 2.221], [12.894, 10.221, 2.099], [11.993, 13.019, 3.182], [9.958, 5.45, 2.564], [10.04, 6.771, 5.532], [12.526, 7.804, 4.293], [3.52, 8.759, 7.22], [7.681, 3.673, 0.737], [5.212, 3.981, 3.089], [7.676, 8.653, 7.377], [12.082, 5.356, 12.898], [7.099, 11.913, 12.444], [7.067, 11.877, 6.207], [7.849, 3.741, 4.67], [5.32, 10.354, 9.267], [10.789, 4.813, 9.418], [2.078, 3.066, 4.644], [3.534, 11.564, 12.553], [7.76, 2.549, 11.271]], "S": [[5.256, 11.722, 7.485], [3.058, 6.928, 5.807], [12.349, 0.822, 12.503], [1.868, 6.606, 11.93], [2.806, 3.796, 10.312], [0.779, 8.649, 3.027], [9.436, 0.509, 9.294], [8.228, 0.474, 5.614], [2.548, 0.824, 9.026], [1.522, 3.687, 0.33], [8.727, 10.326, 10.396], [4.514, 5.302, 1.339], [8.577, 9.049, 0.949], [8.382, 6.581, 6.992], [5.293, 9.911, 1.347], [3.969, 6.987, 2.373], [12.021, 12.389, 5.465], [5.398, 5.031, 8.139], [0.624, 6.701, 8.597], [11.74, 7.987, 6.359], [7.122, 2.618, 2.772], [10.397, 7.558, 3.309], [5.505, 12.825, 3.783], [10.828, 7.152, 12.654], [1.013, 5.754, 0.214], [13.047, 0.412, 6.507], [6.091, 3.327, 12.514], [7.017, 9.531, 13.125], [11.97, 11.379, 8.755], [1.955, 13.095, 6.141], [12.416, 4.14, 10.989], [1.763, 3.525, 6.896], [11.578, 4.212, 1.464], [8.526, 4.011, 9.647], [3.804, 8.741, 9.435], [8.896, 10.517, 6.737], [8.216, 5.758, 1.263], [11.728, 7.713, 10.857], [13.293, 5.611, 4.847], [4.12, 2.411, 4.214], [7.258, 9.067, 9.641], [5.679, 8.514, 6.237], [9.334, 12.361, 12.786], [11.268, 3.485, 7.633], [1.764, 11.297, 5.349], [0.297, 1.964, 3.768], [1.49, 5.105, 3.521], [10.389, 1.076, 2.584], [5.25, 11.851, 11.065], [7.536, 2.218, 6.522], [2.382, 1.811, 10.832], [0.592, 12.305, 2.07], [6.241, 13.304, 0.753], [7.521, 0.551, 10.141], [9.447, 2.761, 12.83], [10.861, 10.883, 3.008], [4.385, 1.413, 8.309], [4.218, 13.262, 0.732], [10.417, 7.055, 9.435], [6.347, 5.477, 4.451], [5.47, 8.269, 2.761], [6.785, 11.191, 4.015], [1.596, 11.854, 11.61], [12.172, 10.203, 13.221], [1.61, 10.005, 6.939], [3.815, 12.348, 2.938], [12.497, 13.312, 8.57], [3.646, 9.49, 0.302], [9.987, 4.464, 4.649]]}}, "notes_on_the_results": {"why_null": "Values of youngs_modulus_gpa, bulk_modulus_gpa and shear_modulus_gpa that aren't known to be sound are left out."}, "run_times": ["melt and quench on a learned NEP in LAMMPS, and an anneal on PET-MAD-S 1.6, of which only 4 hot melts are used here, 6 runs (97 to 103 atoms): 1,140 to 1,294 s each on 4 vCPUs (AMD EPYC).", "r²SCAN+rVV10 dynamics in the DFT code, for one of a quench's four stages, 16 runs (97 to 103 atoms): 243 to 418 s each on one H100.", "r²SCAN+rVV10 relaxation, 4 runs (97 to 103 atoms): 53 to 157 s each on 8 vCPUs (Intel Xeon).", "r²SCAN optical spectrum and HSE06 levels in the DFT code, 4 runs (97 to 103 atoms): 69 to 121 s each on 16 vCPUs (AMD EPYC, Intel Xeon).", "r²SCAN+rVV10 elastic constants in the DFT code, with the ions' moves proposed by the learned potential PET-MAD-S 1.6, 4 runs (97 to 103 atoms): 150 to 260 s each on 16 vCPUs (AMD EPYC, Intel Xeon).", "r²SCAN response to a field in the DFT code, 4 runs (97 to 103 atoms): 17 to 19 s each on one H100.", "r²SCAN+rVV10 force constants in the DFT code, along moves proposed by the learned potential PET-MAD-S 1.6, 4 runs (97 to 103 atoms): 139 to 165 s each on 16 vCPUs (AMD EPYC)."]}